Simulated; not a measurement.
{"formula": "HgGeS", "space_group": "P3m1", "property": "piezoelectric response", "method": {"name": "r²SCAN+rVV10, from the Berry phases and stresses of strained cells, the Born charges and the vibrations at Γ, at 0 K, with the response to a field in r²SCAN", "program": "dft", "known_error": "In our tests of r²SCAN on three crystals like wurtzite, d₃₃ was 2 to 20% from the measured one, and a soft crystal's coefficients, or those whose electrons' and atoms' parts largely cancel, can be much further off."}, "notes": ["The coefficients are the independent ones of one domain, in Voigt's notation, with x along a and y in the plane of a and b. e is for a held strain, and d for a free crystal.", "The values leave out spin–orbit coupling.", "The remaining notes are on the crystal's structure and ground state.", "Without spin–orbit coupling, a narrow gap in r²SCAN+rVV10 of a compound of Sb, Te, Hg or Tl can be too wide as well as too narrow."], "caution": "Some of these results are doubtful; see the notes after them.", "values": {"largest_longitudinal_e_C_per_m2": 0.44, "largest_longitudinal_d_pC_per_N": null, "largest_shear_d_pC_per_N": null, "size_of_hydrostatic_d_pC_per_N": 10.1, "largest_longitudinal_g_mV_m_per_N": 261, "largest_thickness_coupling_k2_percent": 7.7, "largest_shear_thickness_coupling_k2_percent": 8.3, "largest_clamped_film_e31f_C_per_m2": 0.57, "largest_harvesting_figure_GPa": 2.6, "e_C_per_m2": {"e15": 0.07, "e22": -0.31, "e31": -0.18, "e33": 0.44}, "d_pC_per_N": null, "elastic_constants_GPa": {"C11": 64.8, "C12": 18.4, "C13": 13.7, "C33": 27.7, "C44": 2.1, "C14": -3.1}}, "structure": {"cell": {"a": 3.438, "c": 7.331}, "sites": [["Hg", "1a", 0, 0, 0], ["Ge", "1b", "1/3", "2/3", 0.3986], ["S", "1c", "2/3", "1/3", 0.5833]], "relaxed_in": "r²SCAN+rVV10", "starting_structure": "a calculated one from the Alexandria database"}, "ground_state": {"method": "r²SCAN+rVV10", "program": "dft", "energy_above_hull_meV_per_atom": 83, "magnetic_order": "none"}, "notes_on_the_results": {"notes": ["Strain coefficients, for a free crystal, as calculated but too unsure to count: d₁₅ = 61.4, d₂₂ = −10.8, d₃₁ = −5.7 and d₃₃ = 21.5 pC/N.", "The longitudinal e is largest in size along c, at +0.44 C/m². Of that, +0.08 comes from the electrons with the atoms held, and +0.36 from the atoms' shifts, which follow the vibration at 378 cm⁻¹ (69% S and 31% Ge, by kinetic energy).", "A plate's most nearly longitudinal thickness vibration has a coupling k² of up to 7.7%, with the plate's normal along c. Along it, the static permittivity with the cell held is 9.3, and the stiffness against stretching is 28 GPa. A shear thickness vibration's k² is up to 8.3%, with the normal along (x, y, z) = (0.00, 0.57, 0.82). Its motion is along (x, y, z) = (0.00, −0.58, 0.82), with an e of 0.35 C/m² in size and a stiffness at zero field of 13.4 GPa. The static permittivity along that normal is 11.3.", "In a film that its substrate holds in the plane, the transverse coefficient e₃₁,f, which is the charge on its faces for a stretch in the plane, is up to 0.57 C/m² in size, with the film's normal along (x, y, z) = (0.00, −0.99, 0.11). With that normal, e₃₁,f is −0.57 C/m² for a stretch along (x, y, z) = (1.00, 0.00, 0.00), against −0.12 for one across that. Of the −0.57, +0.77 comes from the electrons with the atoms held, and −1.34 from the atoms' shifts, to which the vibration at 247 cm⁻¹ (70% S and 30% Ge, by kinetic energy) gives −1.28. The harvesting figure e₃₁,f²/ε is up to 2.6 GPa, with the normal along (x, y, z) = (0.00, −0.74, 0.67), where e₃₁,f is 0.55 C/m² in size and the film's relative permittivity is 13.1.", "The strain coefficients d are too unsure to count one by one, since together they would change by more than a quarter with C₁₁, C₂₂, … C₆₆ each 1 GPa stiffer and the vibrations stiffer by their likely error. Most of that change comes from the elastic constants. So stiffened, the largest longitudinal d would be 20.4 pC/N and the largest shear coefficient would be 32.0 pC/N. A plate's largest voltage coefficient g is less sensitive, and is 261 mV m/N in size, with the field along (x, y, z) = (0.00, −0.64, 0.77). The hydrostatic coefficient, which is the polarisation that an equal pressure on all sides gives, is less sensitive, and is 10.1 pC/N in size. For a field along the polar axis, in whichever sense gives the larger result, the least of the three principal strain coefficients is −5.7 pC/N.", "Those oversensitive figures came out as follows: the largest longitudinal d 31.6 pC/N and the largest shear coefficient 65.1 pC/N."]}, "run_times": {"this_property": ["r²SCAN+rVV10 finite-difference Γ-point phonons with their ground state (3 atoms, 243 k-points): 31 s on 4 vCPUs (AMD EPYC).", "r²SCAN DFPT permittivity and Born charges with their ground state (3 atoms, 243 k-points, 1,944-point k-mesh for the density and further k-points of its own for the field's response): 84 s on 4 vCPUs (AMD EPYC).", "r²SCAN+rVV10 single point with Berry-phase polarisation, 5 runs (3 atoms, 500 k-points): 12 to 26 s each on 4 vCPUs (AMD EPYC), summing to 1.8 min.", "Together these used 15 vCPU-minutes."]}}